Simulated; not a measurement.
{"formula": "Nb3Ga2", "space_group": "P4/mbm", "property": "optical response and colour of a metal", "method": {"name": "r²SCAN", "program": "dft", "known_error": "In our tests on 21 metals, its reflectance near 633 nm missed the measured one by 4 percentage points in the median, but by 19 to 28 in copper, TiN and AuAl₂, and in an earlier test by 38 in VN."}, "notes": ["The spectrum is that of independent particles, without local fields or spin–orbit coupling. The free electrons' damping isn't calculated, but taken as 0.1 eV. The transitions between bands are smeared by 0.1 eV, and their lifetimes, which would smooth peaks and dips, are left out.", "A reflectance is a flat surface's at normal incidence, and the colour is that of its mirror reflection in daylight. They and ε are means over polarisations. The film is free-standing and has that mean ε, and the sunlight is AM1.5G. The sphere is far smaller than the wavelength, and a value for a range is a mean over photon energy.", "The lowest plasmon is taken as the first energy at which ε₁ rises through zero with an ε₂ under 2, or under 5 if that zero is sharp. The strongest peak of energy loss can lie far higher. Over 8 eV ε₁ often grazes zero, so the plasmon can be many eV wide, and another zero could have counted. Its energy hasn't been tested against measurement."], "structure": {"cell": {"a": 6.908, "c": 3.507}, "sites": [["Nb", "2a", 0, 0, 0], ["Nb", "4h", 0.1755, 0.6755, 0.5], ["Ga", "4g", 0.3746, 0.8746, 0]], "relaxed_in": "r²SCAN", "starting_structure": "a measured one from the Crystallography Open Database"}, "values": {"unscreened_plasma_energy_of_free_electrons_eV": 3.71, "least_unscreened_plasma_energy_over_polarisations_eV": 3.13, "polarisation_of_plasmon_and_onset": "along c", "lowest_plasmon_eV": 19.2, "interband_onset_eV": null, "reflectance_percent": {"450 nm": 48, "550 nm": 50, "633 nm": 51, "650 nm": 51}, "permittivity_at_633_nm": {"ε1": 4.6, "ε2": 20}, "interband_ε2": {"0.5 eV": 48, "0.75 eV": 39, "1 eV": 31, "1.25 eV": 29, "1.5 eV": 25, "2 eV": 20, "3 eV": 18, "5 eV": 10}, "colour_CIELAB": {"L*": 76, "a*": 1, "b*": 1, "C*": 1}, "sunlight_absorbed_by_an_opaque_piece_percent": 45, "daylight_through_a_10_nm_film_percent": 23, "width_of_hyperbolic_range_eV": 0.0, "absorption_of_a_small_sphere_in_water_um2_per_um3": {"400 to 700 nm": 12, "700 to 1350 nm": 5.1}, "mean_interband_ε2_from_800_to_2500_nm": 33}, "ground_state": {"method": "r²SCAN", "program": "dft", "energy_above_hull_meV_per_atom": 0, "magnetic_order": "none"}, "notes_on_the_results": {"notes": ["The free electrons' plasma energy is 3.71 eV (3.1 across c and 4.7 along c). The plasmon is given for light polarised along c, where the crystal conducts best. That polarisation's ε₁ first rises through zero at 0.98 eV, but with an ε₂ of 22 that is too damped to count as a plasmon. The lowest zero that is sharp, or has little loss, is the plasmon at 19.20 eV.", "For light polarised along c, the ε₂ of the transitions between bands is already over 1 at 0.3 eV, the lowest energy that is looked at, so no onset is given. A clear window, in which it stays under 1 just above the plasmon, is looked for only where the plasmon lies under 5 eV.", "The absorption of a small sphere of it in water has no strong, clear peak between 0.5 and 5 eV, but rises to 51 μm² per μm³ by 5 eV. The sphere's plasmon needs ε₁ near −3.5 and a small ε₂.", "From 0.44 eV to 0.98 eV, ε₁ is negative for one polarisation and positive for another, and that is the widest of several such stretches. But to count as hyperbolic it has to be larger in size than ε₂ in both, and no such range is 0.05 eV wide. Within that stretch it comes nearest at 0.64 eV, where ε is 6.1 + 57i across c and −32 + 30i along c."]}, "run_times": {"this_property": ["r²SCAN single point with independent-particle optics (10 atoms, 350 k-points, 81 empty bands): 17 min on 4 vCPUs (AMD EPYC)."]}}